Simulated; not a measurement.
{"formula": "Nb3Ge", "space_group": "I-4", "property": "optical response and colour of a metal", "method": {"name": "r²SCAN", "program": "dft", "known_error": "In our tests on 21 metals, its reflectance near 633 nm missed the measured one by 4 percentage points in the median, but by 19 to 28 in copper, TiN and AuAl₂, and in an earlier test by 38 in VN."}, "notes": ["The spectrum is that of independent particles, without local fields or spin–orbit coupling. The free electrons' damping isn't calculated, but taken as 0.1 eV. The transitions between bands are smeared by 0.1 eV, and their lifetimes, which would smooth peaks and dips, are left out.", "A reflectance is a flat surface's at normal incidence, and the colour is that of its mirror reflection in daylight. They and ε are means over polarisations. The film is free-standing and has that mean ε, and the sunlight is AM1.5G. The sphere is far smaller than the wavelength, and a value for a range is a mean over photon energy.", "The lowest plasmon is taken as the first energy at which ε₁ rises through zero with an ε₂ under 2, or under 5 if that zero is sharp. The strongest peak of energy loss can lie far higher. Over 8 eV ε₁ often grazes zero, so the plasmon can be many eV wide, and another zero could have counted. Its energy hasn't been tested against measurement."], "structure": {"cell": {"a": 10.37, "c": 5.208}, "sites": [["Nb", "8g", 0.0109, 0.1456, 0.2308], ["Nb", "8g", 0.0813, 0.5955, 0.0171], ["Nb", "8g", 0.1957, 0.7156, 0.4898], ["Ge", "8g", 0.023, 0.2091, 0.7303]], "relaxed_in": "r²SCAN", "starting_structure": "a calculated one from the Alexandria database"}, "values": {"unscreened_plasma_energy_of_free_electrons_eV": 1.56, "least_unscreened_plasma_energy_over_polarisations_eV": 1.31, "polarisation_of_plasmon_and_onset": "across c", "lowest_plasmon_eV": 20.01, "interband_onset_eV": null, "reflectance_percent": {"450 nm": 53, "550 nm": 55, "633 nm": 57, "650 nm": 58}, "permittivity_at_633_nm": {"ε1": 0.58, "ε2": 26}, "interband_ε2": {"0.5 eV": 98, "0.75 eV": 68, "1 eV": 50, "1.25 eV": 39, "1.5 eV": 33, "2 eV": 25, "3 eV": 18, "5 eV": 11}, "colour_CIELAB": {"L*": 79, "a*": 1, "b*": 2, "C*": 2}, "sunlight_absorbed_by_an_opaque_piece_percent": 40, "daylight_through_a_10_nm_film_percent": 19, "width_of_hyperbolic_range_eV": 0.0, "absorption_of_a_small_sphere_in_water_um2_per_um3": {"400 to 700 nm": 12, "700 to 1350 nm": 4.0}, "mean_interband_ε2_from_800_to_2500_nm": 54}, "measured": ["Measured on Nb3Ge (Pm-3n): plasma energy 4 eV (by far-infrared transmission, on a film).", "Measured on Nb3Ge (Pm-3n): plasma energy 4 eV (film, far-infrared transmission)."], "ground_state": {"method": "r²SCAN", "program": "dft", "energy_above_hull_meV_per_atom": 36, "magnetic_order": "none"}, "notes_on_the_results": {"notes": ["The free electrons' plasma energy is 1.56 eV (1.7 across c and 1.3 along c). The plasmon is given for light polarised across c, where the crystal conducts best. That polarisation's ε₁ first rises through zero at 1.16 eV, but with an ε₂ of 43 that is too damped to count as a plasmon. The lowest zero that is sharp, or has little loss, is the plasmon at 20.01 eV.", "For light polarised across c, the ε₂ of the transitions between bands is already over 1 at 0.3 eV, the lowest energy that is looked at, so no onset is given. A clear window, in which it stays under 1 just above the plasmon, is looked for only where the plasmon lies under 5 eV.", "At 633 nm, depending on the polarisation, it reflects 58% across c and 55% along c, a contrast of 3 points.", "The absorption of a small sphere of it in water has no strong, clear peak between 0.5 and 5 eV, but rises to 46 μm² per μm³ by 5 eV. The sphere's plasmon needs ε₁ near −3.5 and a small ε₂.", "From 2.62 eV to 4.29 eV, ε₁ is negative for one polarisation and positive for another, and that is the widest of several such stretches. But to count as hyperbolic it has to be larger in size than ε₂ in both, and no such range is 0.05 eV wide. Within that stretch it comes nearest at 2.88 eV, where ε is −1.7 + 19i across c and 2.0 + 18i along c.", "The remaining notes are on the crystal's structure and ground state.", "Another structure of this formula, one from the Materials Project in space group P4_2/n, lies 28 meV per atom below the crystal."]}, "run_times": {"this_property": ["r²SCAN single point with independent-particle optics (16 atoms, 320 k-points, 80-point k-mesh for the optics, 250 bands, k·p interpolation between the k-points): 68 s on 16 vCPUs (AMD EPYC)."]}}